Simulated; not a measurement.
{"formula": "Cs2RbGdF6", "space_group": "Fm-3m", "property": "band gap", "method": {"name": "HSE06, without phonons or spin–orbit coupling", "program": "dft", "known_error": "In our tests on 19 halides to which it gave over 6 eV, HSE06 was 2 eV narrower than the measured gap on average."}, "notes": ["HSE06 with spin–orbit coupling isn't set up here for magnets.", "The remaining notes are on the crystal's structure and ground state.", "r²SCAN can choose the wrong magnetic order, or give one to a crystal that really has none."], "caution": "The crystal's structure or ground state is in some doubt; see the notes after the results.", "values": {"band_gap_eV": 7.83, "gap_type": "direct", "valence_top_at": "Γ", "conduction_bottom_at": "Γ", "least_direct_gap_eV": 7.83, "band_gap_with_spin_orbit_eV": null}, "structure": {"cell": {"a": 9.734}, "sites": [["Cs", "8c", 0.25, 0.25, 0.25], ["Rb", "4a", 0, 0, 0], ["Gd", "4b", 0.5, 0.5, 0.5], ["F", "24e", 0.2732, 0, 0]], "relaxed_in": "r²SCAN", "starting_structure": "a calculated one from the Open Quantum Materials Database"}, "ground_state": {"method": "r²SCAN", "program": "dft", "energy_above_hull_meV_per_atom": 17, "band_gap_eV": 6.07, "magnetic_order": "ferromagnetic", "kind_of_order_is_decided_in_this_method": false}, "notes_on_the_results": {"notes": ["Both edges belong to the majority spin.", "The valence bands are as high at X, to within 0.01 eV.", "The remaining notes are on the crystal's structure and ground state.", "The crystal lies 17 meV per atom above another structure of this formula, one built by analogy with a form of Cs₂RbBiF₆, in space group P2_1/c.", "The magnetic order is undecided, since the lowest states are too close to rank with confidence."]}, "run_times": {"this_property": ["HSE06 single point with band energies (10 atoms, 3×3×3 k-mesh, bands at 3 k-points, spin-polarised): 17 s on 16 vCPUs (Intel Xeon)."]}}